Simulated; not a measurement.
{"material": "Ni₂B on 3C-SiC(001)", "family": "contacts to silicon carbide", "design": {"semiconductor": "3C-SiC", "face": "(001)", "contact": "Ni2B"}, "name": "Ni₂B on 3C-SiC(001)", "semiconductor": "3C-SiC", "semiconductor_face": "(001)", "contact": "Ni2B", "contact_structure": "relaxed from COD 1511265", "contact_space_group": "I4/mcm", "spin": "none, so any magnetic order is left out", "terminating_element": null, "segregated_element": null, "method": "Periodic cells of alternating semiconductor and contact, each with two interfaces and its own orientation of the contact, which takes the strain. The learned potential PET-MAD chose each cell's endings and arrangement. Our DFT code then relaxed all but the semiconductor's middle in r²SCAN (PAW, 480 eV). A barrier joins r²SCAN's Fermi level to the bulk's HSE06 band edges through the electrostatic potential in that middle, with spin–orbit coupling in the valence edge. It and the interface energy are means of the cell's two interfaces. The interface energy is against the bulk semiconductor and the strained contact, whose strain energy is the learned potential's, at the chemical potentials given, and against the pure element for any added atoms. A relaxation has settled once its forces are under 0.12 eV/Å and the next step promises under 0.03 eV, or once they are under 0.35 eV/Å and two steps have gained under 0.03 eV.", "check_against_measurements": {"summary": "This method failed its comparison with measurements on such contacts. Against 8 published barriers of cleanly laid or reacted contacts on bare 6H-SiC, it was 0.39 eV off (root mean square), and 0.18 eV too high on average. Seven more, on oxygen-covered 3C-SiC, were 0.71 eV too low. Over all 15, the difference between two contacts was 0.51 eV off, which is worse than the 0.41 eV of predicting none, and had the right sign in only 12 of 23 pairs that differ by 0.2 eV or more. Most compounds, and interface energies, are unchecked. The calculated gaps are 0.11 to 0.14 eV under the measured ones in Hara's thesis (Kyoto University). So these values are this method's, and aren't known to be a real contact's.", "properties": {}}, "notes": ["with one cell, the barrier is that of the arrangement found, and another search could give a different one", "every interface is clean and at 0 K; the search lets the outer 3 to 4 Å of each crystal mix, which for a reactive metal can take up most or all of the contact, as that may be only 11 Å thick", "the search is short and can miss the lowest arrangement, and the barriers have no image lowering or band bending", "the k-mesh is shifted to leave out the zone's centre, so states at a band's very edge aren't sampled; a negative barrier means that the Fermi level lies in the band, and its size is rough", "VASP supplied the band edges' small steps from the k-mesh to the true extrema, and the spin–orbit shift"], "electron_barrier_eV": 0.73, "hole_barrier_eV": 1.49, "hse06_band_gap_eV": 2.22, "interface_energy_J_per_m2": 1.11, "values_are": "means over the cells", "cells_without_a_result": 0, "barrier_standard_error_eV": 0.27, "barrier_standard_error_is": "from the 0.27 eV by which such a contact's cells usually scatter", "chemical_potentials_against_the_elements_eV": {"Si": -0.36, "C": -0.36, "Ni": -0.22, "B": -0.43}, "cells": [{"contact_face": "(001)", "contact_strains_percent": [-1.2, -1.2], "area_angstrom2": 47.4, "formula": "C45B24Ni56Si50", "electron_barrier_eV": 0.73, "hole_barrier_eV": 1.49, "interface_energy_J_per_m2": 1.11, "k_mesh": [4, 4, 1], "largest_force_eV_per_angstrom": 0.051, "relaxation_settled": true, "thickest_mixed_layer_angstrom": 0.0, "contact_atoms": 80, "contact_atoms_over_3.6_angstrom_from_the_semiconductors": 56, "structure_from_the_learned_potential": {"lattice_angstrom": [[3.079, 6.157, 0.0], [-6.157, 3.079, 0.0], [1.548, 1.523, 36.141]], "species": ["B", "B", "B", "B", "Ni", "Ni", "Ni", "Ni", "Ni", "Ni", "Ni", "Ni", "B", "B", "B", "B", "Ni", "Ni", "Ni", "Ni", "Ni", "Ni", "Ni", "Ni", "Si", "Si", "Si", "Si", "Si", "C", "C", "C", "C", "C", "Si", "Si", "Si", "Si", "Si", "C", "C", "C", "C", "C", "Si", "Si", "Si", "Si", "Si", "C", "C", "C", "C", "C", "Si", "Si", "Si", "Si", "Si", "C", "C", "C", "C", "C", "Si", "Si", "Si", "Si", "Si", "C", "C", "C", "C", "C", "Si", "Si", "Si", "Si", "Si", "C", "C", "C", "C", "C", "Si", "Si", "Si", "Si", "Si", "C", "C", "C", "C", "C", "Si", "Si", "Si", "Si", "Si", "C", "C", "C", "C", "C", "Si", "Si", "Si", "Si", "Si", "C", "C", "C", "C", "C", "Si", "Si", "Si", "Si", "Si", "Ni", "Ni", "Ni", "Ni", "Ni", "Ni", "Ni", "Ni", "B", "B", "B", "B", "Ni", "Ni", "Ni", "Ni", "Ni", "Ni", "Ni", "Ni", "B", "B", "B", "B", "Ni", "Ni", "Ni", "Ni", "Ni", "Ni", "Ni", "Ni", "B", "B", "B", "B", "Ni", "Ni", "Ni", "Ni", "Ni", "Ni", "Ni", "Ni", "B", "B", "B", "B", "Ni", "Ni", "Ni", "Ni", "Ni", "Ni", "Ni", "Ni"], "cartesian_positions_angstrom": [[-1.541, 3.084, -15.385], [-3.08, 7.702, -15.41], [-0.002, 6.163, -15.385], [-4.62, 4.623, -15.375], [-5.903, 3.341, -14.392], [-3.335, 5.906, -14.392], [-1.276, 7.436, -14.386], [1.274, 4.89, -14.387], [-1.248, 4.851, -14.283], [-1.834, 1.317, -14.284], [0.214, 2.798, -14.278], [-3.294, 3.369, -14.28], [-4.62, 4.622, -13.29], [-3.08, 7.701, -13.286], [-0.002, 6.162, -13.221], [-1.54, 3.085, -13.104], [-4.291, 6.41, -12.281], [-4.948, 2.836, -12.279], [-1.806, 6.482, -12.256], [1.805, 5.845, -12.256], [-2.809, 1.741, -12.112], [-0.271, 4.426, -12.111], [-2.897, 4.356, -12.101], [-0.184, 1.814, -12.101], [-4.618, 4.624, -10.49], [1.279, 4.594, -10.39], [-1.278, 7.732, -10.389], [-1.531, 1.533, -10.32], [-1.551, 4.631, -10.321], [1.532, 3.073, -9.286], [-4.608, 3.097, -9.286], [-1.525, 6.193, -9.262], [1.526, 6.13, -9.258], [-1.538, 3.082, -9.217], [-3.07, 9.222, -8.197], [-3.083, 6.179, -8.197], [0.006, 3.071, -8.161], [-3.083, 3.095, -8.16], [-0.0, 6.16, -8.147], [-3.082, 4.64, -7.09], [0.002, 1.525, -7.089], [-3.079, 7.7, -7.09], [0.003, 4.615, -7.072], [-3.083, 1.549, -7.073], [-4.618, 4.62, -5.993], [-1.543, 4.621, -5.991], [-1.537, 1.54, -5.992], [-1.544, 7.698, -5.989], [1.544, 4.621, -5.989], [-4.618, 3.082, -4.9], [1.538, 3.08, -4.9], [1.539, 6.159, -4.898], [-1.54, 3.08, -4.902], [-1.54, 6.159, -4.899], [0.0, 6.157, -3.81], [-3.079, 3.079, -3.81], [-3.079, 6.157, -3.81], [0.0, 0.0, -3.81], [0.0, 3.079, -3.81], [-3.079, 1.539, -2.721], [-3.079, 4.618, -2.721], [-3.079, 7.696, -2.721], [0.0, 1.539, -2.721], [0.0, 4.618, -2.721], [1.539, 4.618, -1.633], [-1.539, 1.539, -1.633], [-1.539, 4.618, -1.633], [-1.539, 7.696, -1.633], [-4.618, 4.618, -1.633], [1.539, 6.157, -0.544], [-1.539, 3.079, -0.544], [-1.539, 6.157, -0.544], [-4.618, 3.079, -0.544], [1.539, 3.079, -0.544], [-3.079, 6.157, 0.544], [0.0, 0.0, 0.544], [0.0, 3.079, 0.544], [0.0, 6.157, 0.544], [-3.079, 3.079, 0.544], [-3.079, 7.696, 1.633], [0.0, 1.539, 1.633], [0.0, 4.618, 1.633], [-3.079, 1.539, 1.633], [-3.079, 4.618, 1.633], [-1.539, 4.618, 2.721], [-1.539, 7.696, 2.721], [-4.618, 4.618, 2.721], [1.539, 4.618, 2.721], [-1.539, 1.539, 2.721], [-1.539, 6.157, 3.81], [-4.618, 3.079, 3.81], [1.539, 3.079, 3.81], [1.539, 6.157, 3.81], [-1.539, 3.079, 3.81], [0.0, 3.08, 4.899], [0.001, 6.152, 4.899], [-3.077, 3.078, 4.901], [-3.078, 6.154, 4.903], [-0.001, -0.004, 4.901], [-0.006, 7.69, 5.984], [0.007, 1.542, 5.984], [-3.059, 4.617, 5.998], [-3.095, 7.692, 5.997], [0.001, 4.616, 5.998], [-1.538, 1.535, 7.058], [-1.552, 7.687, 7.071], [-4.604, 4.62, 7.07], [1.524, 4.608, 7.104], [-1.52, 4.62, 7.106], [-4.618, 3.075, 8.127], [1.508, 6.166, 8.169], [-1.507, 3.061, 8.169], [-1.552, 6.161, 8.194], [-4.606, 6.147, 8.194], [-3.068, 3.08, 9.227], [3.069, 6.145, 9.228], [0.031, 2.811, 9.294], [-0.03, 6.416, 9.295], [-3.077, 6.153, 9.396], [-3.342, 4.428, 11.007], [-2.807, 7.873, 11.009], [-3.271, 1.802, 11.019], [0.201, 1.262, 11.021], [-1.217, 3.339, 11.165], [1.225, 5.884, 11.166], [1.298, 3.4, 11.188], [-1.287, 5.821, 11.19], [-4.613, 3.071, 12.012], [-1.535, 1.532, 12.128], [0.005, 4.611, 12.193], [-3.074, 6.15, 12.201], [-1.819, 7.474, 13.187], [-4.326, 4.825, 13.188], [-0.221, 0.285, 13.192], [-2.845, 2.778, 13.192], [-0.261, 2.806, 13.295], [0.272, 6.414, 13.297], [-1.789, 4.866, 13.302], [1.801, 4.356, 13.303], [-3.073, 6.149, 14.286], [-1.533, 1.531, 14.296], [0.005, 4.61, 14.323], [-4.612, 3.07, 14.294], [1.302, 3.343, 15.408], [-3.314, 1.82, 15.362], [-3.361, 4.37, 15.362], [1.271, 5.902, 15.406], [-1.288, 5.877, 15.409], [0.249, 1.242, 15.363], [-2.783, 7.928, 15.363], [-1.259, 3.318, 15.407], [-3.073, 6.148, 16.458], [-1.534, 1.53, 16.456], [0.006, 4.609, 16.468], [-4.612, 3.07, 16.437], [-1.776, 4.888, 17.54], [-0.237, 0.271, 17.51], [-0.273, 2.825, 17.54], [-1.812, 7.443, 17.51], [1.791, 4.33, 17.54], [-2.827, 2.79, 17.511], [0.287, 6.393, 17.54], [-4.332, 4.853, 17.511], [0.006, 4.608, 18.615], [-4.612, 3.068, 18.585], [-3.072, 6.147, 18.594], [-1.532, 1.529, 18.597], [1.308, 3.357, 19.687], [-3.317, 1.804, 19.644], [-3.344, 4.363, 19.643], [1.258, 5.905, 19.687], [-1.292, 5.859, 19.688], [0.254, 1.255, 19.645], [-2.798, 7.931, 19.643], [-1.243, 3.311, 19.688]]}, "structure_relaxed_in_r2scan": {"lattice_angstrom": [[3.079, 6.157, 0.0], [-6.157, 3.079, 0.0], [1.547, 1.528, 36.046]], "species": ["B", "B", "B", "B", "Ni", "Ni", "Ni", "Ni", "Ni", "Ni", "Ni", "Ni", "B", "B", "B", "B", "Ni", "Ni", "Ni", "Ni", "Ni", "Ni", "Ni", "Ni", "Si", "Si", "Si", "Si", "Si", "C", "C", "C", "C", "C", "Si", "Si", "Si", "Si", "Si", "C", "C", "C", "C", "C", "Si", "Si", "Si", "Si", "Si", "C", "C", "C", "C", "C", "Si", "Si", "Si", "Si", "Si", "C", "C", "C", "C", "C", "Si", "Si", "Si", "Si", "Si", "C", "C", "C", "C", "C", "Si", "Si", "Si", "Si", "Si", "C", "C", "C", "C", "C", "Si", "Si", "Si", "Si", "Si", "C", "C", "C", "C", "C", "Si", "Si", "Si", "Si", "Si", "C", "C", "C", "C", "C", "Si", "Si", "Si", "Si", "Si", "C", "C", "C", "C", "C", "Si", "Si", "Si", "Si", "Si", "Ni", "Ni", "Ni", "Ni", "Ni", "Ni", "Ni", "Ni", "B", "B", "B", "B", "Ni", "Ni", "Ni", "Ni", "Ni", "Ni", "Ni", "Ni", "B", "B", "B", "B", "Ni", "Ni", "Ni", "Ni", "Ni", "Ni", "Ni", "Ni", "B", "B", "B", "B", "Ni", "Ni", "Ni", "Ni", "Ni", "Ni", "Ni", "Ni", "B", "B", "B", "B", "Ni", "Ni", "Ni", "Ni", "Ni", "Ni", "Ni", "Ni"], "cartesian_positions_angstrom": [[-1.54, 3.082, -15.342], [-3.08, 7.7, -15.376], [-0.001, 6.161, -15.357], [-4.619, 4.622, -15.36], [-5.911, 3.351, -14.362], [-3.326, 5.892, -14.363], [-1.273, 7.441, -14.348], [1.27, 4.88, -14.348], [-1.262, 4.856, -14.269], [-1.818, 1.308, -14.269], [0.226, 2.813, -14.258], [-3.306, 3.352, -14.258], [-4.619, 4.621, -13.289], [-3.08, 7.7, -13.284], [-0.001, 6.16, -13.22], [-1.54, 3.082, -13.126], [-4.306, 6.417, -12.269], [-4.931, 2.825, -12.269], [-1.811, 6.473, -12.244], [1.809, 5.848, -12.243], [-2.795, 1.727, -12.122], [-0.286, 4.436, -12.122], [-2.908, 4.347, -12.098], [-0.172, 1.816, -12.098], [-4.618, 4.619, -10.469], [1.274, 4.591, -10.381], [-1.276, 7.726, -10.381], [-1.526, 1.528, -10.315], [-1.553, 4.632, -10.315], [1.533, 3.07, -9.28], [-4.613, 3.089, -9.279], [-1.528, 6.19, -9.253], [1.527, 6.127, -9.254], [-1.54, 3.08, -9.219], [-3.073, 9.213, -8.19], [-3.085, 6.182, -8.19], [0.004, 3.067, -8.159], [-3.083, 3.091, -8.16], [-0.0, 6.158, -8.146], [-3.079, 4.635, -7.089], [0.0, 1.523, -7.088], [-3.078, 7.697, -7.079], [0.003, 4.613, -7.073], [-3.082, 1.545, -7.073], [-4.618, 4.619, -5.995], [-1.542, 4.619, -5.991], [-1.538, 1.539, -5.992], [-1.542, 7.696, -5.988], [1.542, 4.619, -5.988], [-4.617, 3.08, -4.901], [1.538, 3.079, -4.901], [1.539, 6.158, -4.899], [-1.539, 3.079, -4.901], [-1.54, 6.157, -4.899], [0.0, 6.157, -3.81], [-3.079, 3.079, -3.81], [-3.079, 6.157, -3.81], [0.0, 0.0, -3.81], [0.0, 3.079, -3.81], [-3.079, 1.539, -2.721], [-3.079, 4.618, -2.721], [-3.079, 7.696, -2.721], [0.0, 1.539, -2.721], [0.0, 4.618, -2.721], [1.539, 4.618, -1.633], [-1.539, 1.539, -1.633], [-1.539, 4.618, -1.633], [-1.539, 7.696, -1.633], [-4.618, 4.618, -1.633], [1.539, 6.157, -0.544], [-1.539, 3.079, -0.544], [-1.539, 6.157, -0.544], [-4.618, 3.079, -0.544], [1.539, 3.079, -0.544], [-3.079, 6.157, 0.544], [0.0, 0.0, 0.544], [0.0, 3.079, 0.544], [0.0, 6.157, 0.544], [-3.079, 3.079, 0.544], [-3.079, 7.696, 1.633], [0.0, 1.539, 1.633], [0.0, 4.618, 1.633], [-3.079, 1.539, 1.633], [-3.079, 4.618, 1.633], [-1.539, 4.618, 2.721], [-1.539, 7.696, 2.721], [-4.618, 4.618, 2.721], [1.539, 4.618, 2.721], [-1.539, 1.539, 2.721], [-1.539, 6.157, 3.81], [-4.618, 3.079, 3.81], [1.539, 3.079, 3.81], [1.539, 6.157, 3.81], [-1.539, 3.079, 3.81], [-0.0, 3.081, 4.9], [0.001, 6.154, 4.9], [-3.077, 3.081, 4.904], [-3.078, 6.157, 4.907], [-0.001, -0.003, 4.904], [-0.005, 7.693, 5.986], [0.006, 1.541, 5.987], [-3.061, 4.618, 6.003], [-3.095, 7.695, 6.003], [0.001, 4.617, 5.994], [-1.538, 1.538, 7.061], [-1.551, 7.691, 7.075], [-4.605, 4.62, 7.076], [1.516, 4.611, 7.107], [-1.515, 4.622, 7.107], [-4.617, 3.077, 8.137], [1.509, 6.169, 8.171], [-1.507, 3.064, 8.171], [-1.549, 6.162, 8.197], [-4.607, 6.149, 8.197], [-3.064, 3.09, 9.235], [3.066, 6.14, 9.235], [0.03, 2.814, 9.302], [-0.028, 6.418, 9.302], [-3.077, 6.154, 9.388], [-3.349, 4.443, 11.021], [-2.801, 7.863, 11.021], [-3.259, 1.822, 11.045], [0.188, 1.249, 11.045], [-1.221, 3.344, 11.171], [1.229, 5.882, 11.17], [1.287, 3.386, 11.196], [-1.278, 5.84, 11.195], [-4.614, 3.074, 12.051], [-1.535, 1.534, 12.146], [0.005, 4.612, 12.212], [-3.074, 6.152, 12.217], [-1.805, 7.465, 13.186], [-4.342, 4.838, 13.187], [-0.229, 0.274, 13.198], [-2.84, 2.793, 13.198], [-0.254, 2.805, 13.279], [0.264, 6.418, 13.279], [-1.803, 4.859, 13.293], [1.813, 4.365, 13.293], [-3.073, 6.151, 14.291], [-1.534, 1.533, 14.289], [0.005, 4.611, 14.308], [-4.613, 3.072, 14.274], [1.3, 3.339, 15.387], [-3.326, 1.811, 15.346], [-3.353, 4.36, 15.342], [1.273, 5.905, 15.385], [-1.289, 5.883, 15.387], [0.258, 1.254, 15.346], [-2.792, 7.94, 15.342], [-1.261, 3.317, 15.385], [-3.073, 6.15, 16.426], [-1.533, 1.532, 16.426], [0.006, 4.61, 16.433], [-4.612, 3.071, 16.418], [-1.779, 4.886, 17.507], [-0.242, 0.267, 17.475], [-0.269, 2.823, 17.51], [-1.809, 7.443, 17.477], [1.792, 4.335, 17.507], [-2.824, 2.796, 17.475], [0.281, 6.398, 17.51], [-4.336, 4.856, 17.478], [0.006, 4.61, 18.567], [-4.612, 3.071, 18.553], [-3.072, 6.149, 18.561], [-1.533, 1.531, 18.561], [1.294, 3.35, 19.64], [-3.318, 1.802, 19.598], [-3.338, 4.365, 19.596], [1.269, 5.896, 19.636], [-1.281, 5.87, 19.64], [0.252, 1.26, 19.598], [-2.806, 7.934, 19.596], [-1.256, 3.324, 19.636]]}}], "notes_on_the_results": {"notes": ["the chemical potentials given are in the middle of the range that the two crystals allow; the search could add or remove atoms at those, as if from a reservoir, and the interface energy includes what that gained; had the two crystals been their only source, with pure elements left over, the same cells would give about 1.7 J/m², or less if those elements reacted in turn"]}, "run_times": ["structure search with the learned potential PET-MAD, 3 runs (175 to 274 atoms): 642 to 1,332 s each on 16 vCPUs (Intel Xeon).", "r²SCAN relaxation in our DFT code (175 atoms): 96 s on 16 vCPUs (AMD EPYC).", "r²SCAN single point in our DFT code (175 atoms): 758 s on 16 vCPUs (AMD EPYC)."]}